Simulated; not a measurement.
{"formula": "KZn4P3", "space_group": "R-3m", "property": "point defect", "of": {"defect": "Zn on K's site"}, "method": {"name": "HSE06 supercell at one k-point, with the atoms held where r²SCAN left them after a search in PBEsol, and corrected for its size", "program": "VASP 6.6.1, with our DFT code for the band gap and the permittivities, and pydefect 0.10.1 for the correction"}, "notes": ["Charges from +1 to −1 were calculated, in a supercell of 56 atoms whose images lie 10.6 Å apart. There, at one mean-value k-point, away from Γ, VASP relaxed twelve defect structures with PBEsol, and then, with r²SCAN, the best at each charge that the defect held. A relaxation stops, often at its first step in the second functional, once it is predicted to gain under 4 meV more in the first or 8 meV in the second, and that gain is counted. One that runs out of steps may have up to 50 meV left. The size correction (after Kumagai and Oba) uses a static permittivity of 18 to 29 by axis.", "Only the nearest neighbours are listed, so longer bonds may be left out."], "caution": "The crystal's structure or ground state is in some doubt; see the notes after the results.", "structure": {"cell": {"a": 4.015, "c": 34.23}, "sites": [["K", "3a", 0, 0, 0], ["Zn", "6c", 0, 0, 0.1964], ["Zn", "6c", 0, 0, 0.4134], ["P", "3b", 0, 0, 0.5], ["P", "6c", 0, 0, 0.265]], "relaxed_in": "r²SCAN", "starting_structure": "a measured one from the Crystallography Open Database"}, "values": {"host_band_gap_eV": 1.2, "stable_charges": [1, -1], "transition_levels": [{"charges": "+1/-1", "above_valence_band_eV": 0.8, "below_conduction_band_eV": 0.39}]}, "ground_state": {"method": "r²SCAN", "program": "our DFT code", "energy_above_hull_meV_per_atom": 0, "magnetic_order": "none"}, "notes_on_the_results": {"notes": ["VASP then ran HSE06 on two of the defect's structures and on the perfect cell, with the atoms held. Those are the states that were stable in r²SCAN or might become so, and the hybrid hasn't tested any other charge. The valence-band top is the perfect cell's highest level, moved by r²SCAN's step from its k-point to the true top, and the gap of 1.2 eV is HSE06's by our DFT code.", "As the Fermi level rises through the gap, the defect's charge goes from +1 to −1. (+1/−1) lies 0.80 eV above the valence-band top and 0.39 eV below the conduction-band bottom. It takes more than one electron at once (negative U), and there the charge 0 lies 0.39 eV higher by a hydrogen-like estimate.", "Counting from the valence-band top, the study from r²SCAN's energies, in the same gap, has (+1/−1) at 0.77 eV.", "At a charge of +1, it has 3 P at 2.34 Å and 3 Zn at 2.72 to 2.75 Å, where K had 6 P at 3.29 Å, 6 Zn at 3.59 Å and 6 K at 4.02 Å (of which 6 K are now 4.31 to 4.36 Å away, 3 Zn are now 4.98 Å away and 3 P are now 4.85 Å away), and lies 1.8 Å off the site. At a charge of −1, it has 5 P at 3.00 to 3.65 Å, 3 Zn at 3.38 Å and 6 K at 3.88 to 3.93 Å, where K had 6 P at 3.29 Å, 6 Zn at 3.59 Å and 6 K at 4.02 Å (of which 3 Zn are now 3.81 Å away and 1 P is now 3.69 Å away), and lies 0.4 Å off the site.", "The remaining notes are on the crystal's structure and ground state.", "Learned potentials relaxed some other structures of this formula and put them higher, and DFT didn't calculate them, so one may still be lower.", "At its size, the gap in r²SCAN is typically 20 to 40% too narrow, by our tests, and can be under half the real one."], "on_the_method": {"known_error": "This sort of defect wasn't checked systematically, but donors' levels deeper than 0.1 eV were 0.3 eV from measured ones on average, and anion vacancies' 0.5 eV."}}, "run_times": {"this_property": ["Our DFT code, r²SCAN single point (8 atoms, 100 k-points): 7 s on 4 vCPUs (Intel Xeon).", "Our DFT code, HSE06 single point with band energies (8 atoms, 98 k-points, bands at 1 k-point): 18 s on 16 vCPUs (AMD EPYC).", "Our DFT code, r²SCAN single point with band energies (8 atoms, 98 k-points, bands at 4 k-points): 7 s on 4 vCPUs (Intel Xeon).", "Our DFT code, r²SCAN DFPT Γ-point phonons, permittivity and Born charges with their ground state (8 atoms, 169 k-points, 512-point k-mesh for the density and further k-points of its own for the field's response): 2.1 min on 16 vCPUs (Intel Xeon).", "pydefect, finite-size charge corrections, 13 runs: 2 to 3 s each on 4 vCPUs, summing to 33 s.", "Its runs, timed or not, include those on the perfect crystal, and the semilocal search for the defect's structures."]}}